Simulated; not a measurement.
{"property": "formation energy and charge levels of a defect in a 2D semiconductor or insulator", "host": "monolayer WSe₂ (2H)", "formula": "WSe2", "defect": "S on a site of Se", "symbol": "S_Se", "series": ["Atoms on a site of Se, in monolayer WSe₂, with what is put in changing", "Monolayers with S on the site of an anion, with the host changing", "S_Se in monolayer WSe₂, with the biaxial strain changing"], "method": "Plane-wave PAW DFT in our DFT code, on a free-standing monolayer that repeats only in its plane, with no symmetry and no vibrations. r²SCAN+rVV10 made 50 rough relaxations in a cell of 48 sites at one k-point, from different sites, remade bonds, random moves and net spins, and from the lowest neutral shapes among 120 relaxations in the learned potential PET-MAD and in another. r²SCAN+rVV10 relaxed the lowest few at each charge in the main cell of 108 sites at Γ, and HSE06, which has no dispersion here, relaxed the lowest few of those, and each charge's shape at the next. r²SCAN+rVV10 also tried HSE06's lowest. rev-vdW-DF2 relaxed only r²SCAN+rVV10's lowest, or failing that HSE06's. Each of these three functionals has its own lattice, which is held. Forces were brought under 0.025 eV/Å. The charges from −2 to +2 were tried. The screened hybrid is a single point on HSE06's structure. It is r²SCAN with a share of exact exchange that follows the sheet's calculated screening, from 6% at short range to 100% at long range. Spin–orbit coupling is only in the values that name it, which are single points with any moment along the normal. Each listed charge's lowest state in the main cell was tested by our DFT code's search for lower electronic states. A charged cell is corrected to a lone defect by our own form of the dielectric-slab correction (after Komsa and others, Phys. Rev. X 4, 031044), with r²SCAN+rVV10's static polarisabilities and the far atoms' potentials.", "lab_check_and_known_error": "This kind missed its lab check for levels, sites and ionisation energies, and passed it for the type of doping. The levels were measured by tunnelling in Mo and W dichalcogenides on substrates, while these sheets are free, and are themselves uncertain by 0.1 to 0.35 eV. With spin–orbit shifts added, HSE06's one-electron levels missed 21 measured depths by 0.30 eV on average (14% of the gap, against a mark of 10%), mostly by being shallower, and ordered 87% of clearly different pairs rightly. Its charge transition levels missed 12 by 0.29 eV (15%), the screened hybrid's by 0.27 (14%), and both ordered only 55% rightly. HSE06 had the measured type of doping in 24 of 26 cases, and the site, shape or spin in 10 of 14, some of them measured on thicker crystals, and two hosts' ionisation energies missed by 3% on average. Before doubtful measurements were set aside those were 25 of 29, 10 of 15 and, for three hosts, 6%. No formation energy was checked against a measurement. In r²SCAN+rVV10, and mostly in Mo and W dichalcogenides, a cell about twice as large moved formation energies and levels by 0.02 eV on average (under 1% of the mean energy or gap), though a shallow carrier's can move by 0.2. In that functional VASP repeated 49 formation energies to 0.02 eV on average (0.7% of their mean size), and 99 levels to under 0.01 eV (0.3% of the gap). In 59 cases from across this kind, a search with three times the starts found an HSE06 state that was over 0.1 eV lower (4% of a typical gap) at 10 of 195 charges, by up to 0.85 eV, though at none in a Mo or W dichalcogenide.", "definitions": "A defect counts as named while its guests stay near their sites and no other atom leaves its own by most of a bond. Other defects of the same atoms, such as swaps, weren't searched in full. Charge transition levels are thermodynamic, between the lowest shapes and spins found at each charge, and include the weakly screened energy of charging a sheet in vacuum. Of the band gaps, only the screened hybrid's and G₀W₀'s have that energy too, so a level just beyond another method's edge (a negative depth) can be inside a free sheet's gap. The screened hybrid's depths can be a few tenths of an eV too large, as its gap is mostly wider than G₀W₀'s and lacks spin–orbit coupling. A substrate or a dielectric would narrow the gap, and make donors and acceptors shallower. A carrier spreads over the cell if its mean weight on the outer half of the atoms is over 60% of that on all. A charge that is only such a carrier isn't counted, and a method that doesn't hold a charge has no value for its levels. A defect that is positive at mid-gap acts as a donor, and one that is negative as an acceptor, while a neutral one may still be a deep trap. There two charges are given where a level lies within 0.1 eV, and a neutral defect's spread carrier counts as given up. The screening length is 2π times the in-plane polarisability. One-electron levels are Kohn–Sham eigenvalues above that method's valence band, aligned by the far atoms with no charge correction. They're among the ten bands on either side of the last filled one, less those that spread over the cell. Without spin or spin–orbit coupling each holds two electrons. HSE06's solid reservoirs have r²SCAN+rVV10's cells, which are scaled to its own minimum unless they hold layers, chains or molecules. In a limit that is rich in one of the host's elements, the monolayer sets the other's, and no further compound is considered. A method in which the monolayer is unstable against its elements has no such limits. Heights count from the bent sheet, and nearest atoms are in Å from the defect's middle, with z along the normal. Moments are Hirshfeld's. A small v is a vacancy.", "notes": ["At the charge +2, r²SCAN+rVV10 didn't hold a further hole at the defect.", "At the charge +1, r²SCAN+rVV10 didn't hold a further hole at the defect.", "At the charge -1, r²SCAN+rVV10 didn't hold a further electron at the defect.", "At the charge -2, r²SCAN+rVV10 didn't hold a further electron at the defect."], "host_values": {"lattice_constants_Å": {"HSE06": [3.287], "r²SCAN+rVV10": [3.299], "rev-vdW-DF2": [3.304]}, "bonds_in_HSE06_Å": {"W–Se": [2.52]}, "band_gap_eV": {"HSE06": 2.08, "screened hybrid": 2.58, "r²SCAN+rVV10": 1.7, "rev-vdW-DF2": 1.6, "r²SCAN+rVV10 with spin–orbit coupling": 1.41, "G₀W₀ from r²SCAN, on HSE06's structure": 2.35}, "valence_band_from_the_vacuum_eV": {"HSE06": -5.47, "screened hybrid": -5.77, "r²SCAN+rVV10": -5.34, "rev-vdW-DF2": -5.31, "r²SCAN+rVV10 with spin–orbit coupling": -5.09}, "static_screening_length_in_r²SCAN+rVV10_Å": 44.1, "formation_energy_eV_per_formula_unit": {"HSE06": -1.94, "r²SCAN+rVV10": -1.62, "rev-vdW-DF2": -1.48}}, "formation_energy_when_neutral_eV": {"from α-S and solid Se (P3_121)": {"HSE06": -0.39, "r²SCAN+rVV10": -0.46, "rev-vdW-DF2": -0.5}, "on the two limits": "They are lower bounds, since a guest's own compounds with the host's elements may form first, which can raise them by several eV.", "W-rich, with S from α-S": {"HSE06": -1.37, "r²SCAN+rVV10": -1.27, "rev-vdW-DF2": -1.24}, "Se-rich, with S from α-S": {"HSE06": -0.39, "r²SCAN+rVV10": -0.46, "rev-vdW-DF2": -0.5}}, "charge_with_the_Fermi_level_at_mid_gap": {"HSE06": "0", "screened hybrid": "0", "r²SCAN+rVV10": "0", "rev-vdW-DF2": "0"}, "charges_stable_within_the_gap": {"HSE06": [0], "screened hybrid": [0]}, "charge_transition_levels": [], "agreement_of_the_methods": "HSE06, r²SCAN+rVV10 and rev-vdW-DF2 agree on the sign of the formation energy from the elements, and span 0.11 eV, or 22% of the largest. HSE06, screened hybrid, r²SCAN+rVV10 and rev-vdW-DF2 agree on its charge at mid-gap.", "states": [{"charge": 0, "method": "HSE06", "net_spin_μB": 0, "structure": "One S lies 0.17 Å inwards from a site of Se, with 3 W at 2.40 Å.", "Bader_charges_e": ["S -0.80"], "one_electron_levels_in_the_gap_eV": {"HSE06": [], "r²SCAN+rVV10 with spin–orbit coupling": []}, "nearest_atoms": ["S 0.00 0.00 1.47", "W 0.00 -1.87 -0.03", "W -1.62 0.94 -0.03", "W 1.62 0.94 -0.03", "Se 0.00 0.00 -1.73", "Se 1.63 -2.83 1.64", "Se -1.63 2.82 1.64", "Se 3.26 0.00 1.64", "Se 1.63 2.82 1.64", "Se -3.26 0.00 1.64", "Se -1.63 -2.83 1.64"]}], "run_times": ["r²SCAN+rVV10 single point in our DFT code (48 atoms): 18 s on 4 vCPUs (AMD EPYC).", "r²SCAN+rVV10 rough relaxations of the search, up to eight in turn, in our DFT code, 14 runs (48 atoms): 24 to 2,005 s each on 4 vCPUs (AMD EPYC, Intel Xeon).", "relaxations with a learned potential, and not DFT (48 atoms): 4 s on one shared H100.", "relaxations with the learned potential PET-MAD, and not DFT (48 atoms): 45 s on 16 vCPUs (Intel Xeon).", "r²SCAN+rVV10 single point in our DFT code, 3 runs (108 atoms): 32 to 37 s each on 16 vCPUs (AMD EPYC).", "r²SCAN+rVV10 relaxation in our DFT code, 6 runs (108 atoms): 63 to 252 s each on 16 vCPUs (AMD EPYC, Intel Xeon).", "HSE06 single point in our DFT code (108 atoms): 14 s on one H200.", "HSE06 relaxation in our DFT code (108 atoms): 14 s on one H200.", "HSE06 search for a lower electronic state in our DFT code (108 atoms): 51 s on one H200.", "r²SCAN+rVV10 search for a lower electronic state in our DFT code (108 atoms): 294 s on 16 vCPUs (AMD EPYC).", "screened hybrid single point in our DFT code (108 atoms): 24 s on one H100.", "screened hybrid single point with a search for a lower electronic state in our DFT code (108 atoms): 39 s on one H200.", "rev-vdW-DF2 single point in our DFT code (108 atoms): 27 s on 16 vCPUs (AMD EPYC).", "rev-vdW-DF2 relaxation with a search for a lower electronic state in our DFT code (108 atoms): 44 s on 16 vCPUs (AMD EPYC).", "r²SCAN+rVV10 spin–orbit single point in our DFT code (108 atoms): 14 s on one H100.", "r²SCAN+rVV10 spin–orbit single point with a search for a lower electronic state in our DFT code (108 atoms): 24 s on one H200."]}